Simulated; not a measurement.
{"material": "amorphous Si₀.₉Mg₀.₁O₁.₉ on Si", "family": "amorphous insulators on silicon, germanium and other cubic channels", "design": {"channel": "Si", "host": "Si", "guest": "Mg", "share": 0.1, "nitrogen": 0}, "what": "one cell of amorphous Si₀.₉Mg₀.₁O₁.₉", "formula": "Mg4O76Si36", "method": "Quenched from the melt with the learned potential PET-MAD, which also gave the vibrations, and relaxed with its cell in r²SCAN (our DFT code). The gap with vibrations is from one snapshot, so its difference from the gap at rest is noisy. A gap is at Γ. It passes over one filled level for every 20 anions, and up to as many empty ones that are spread over fewer than ten atoms. The optical permittivity is from r²SCAN in VASP.", "check_against_measurements": {"summary": "This method failed its check, against internal photoemission from one group on 12 channels and photoemission from seven groups on silicon. Between channels, a change in the insulator's conduction edge over the channel's valence edge was 0.68 eV off (root mean square), where 0.5 was allowed and predicting no change gives 0.70. A change of insulator was 0.69 eV off for electrons, against 0.64, and 0.87 for holes, against 0.92. Without silica, both were about twice as far off as predicting no change. Against internal photoemission, the conduction edges of insulators other than silica lay 0.5 eV too low on silicon, on average, and 0.5 eV too high on germanium. Barriers for holes were 0.7 eV too high on average, and Al₂O₃'s and HfO₂'s on silicon 0.9 to 2.3 eV too high. Nine of the alloy channels weren't compared, SiGe among them. The channel's gap, which the barrier for electrons subtracts, is unchecked, as are the density, the permittivity and the bonds.", "properties": {}}, "caveats": ["By our own rule, a cell is partly crystallised if its cations' strongest Bragg peak is over half a perfect crystal's. Glassy ones have 0.15 to 0.4 of it, and some lie between.", "The hybrid's gaps of these glasses can miss those of real films by about 2 eV either way. Silica's is 9.9 eV against a measured 8.9 (Afanas'ev and Stesmans, 2000)."], "quench_ps": 13.8, "partly_crystallised": false, "density_g_cm3": 2.171, "optical_permittivity_zz": 2.115, "gap_ev": {"r2scan": 5.187, "hse06": 6.28, "dielectric_dependent_pbe0": 9.328, "dielectric_dependent_pbe0_with_vibrations": 9.177}, "cations": {"Mg": {"anions_around": 4.0, "median_bond_angstrom": 1.943}, "Si": {"anions_around": 4.0, "median_bond_angstrom": 1.617}}, "largest_force_left_ev_angstrom": 0.025, "structure_from_learned_potential": {"lattice_angstrom": [[12.111, 0.0, 0.0], [0.0, 12.111, 0.0], [0.0, 0.0, 12.111]], "sites_fractional": [["O", 0.4315, 0.2919, 0.1896], ["O", 0.7354, 0.5876, 0.8403], ["O", 0.5453, 0.0495, 0.9116], ["O", 0.36, 0.6603, 0.308], ["Si", 0.1664, 0.2722, 0.6065], ["O", 0.4028, 0.1464, 0.0284], ["O", 0.3795, 0.0836, 0.56], ["Si", 0.0465, 0.9172, 0.7315], ["Si", 0.7102, 0.3173, 0.0236], ["Si", 0.7977, 0.6955, 0.4585], ["O", 0.8715, 0.3028, 0.731], ["Si", 0.8877, 0.9235, 0.5279], ["Si", 0.2303, 0.9645, 0.2867], ["O", 0.1561, 0.992, 0.7503], ["Si", 0.825, 0.9356, 0.7978], ["O", 0.2295, 0.7305, 0.149], ["Si", 0.8232, 0.4574, 0.4382], ["Si", 0.6288, 0.5445, 0.9133], ["Si", 0.8879, 0.3143, 0.8606], ["Si", 0.3399, 0.7558, 0.2174], ["O", 0.906, 0.6479, 0.9545], ["O", 0.9569, 0.9304, 0.8303], ["O", 0.5754, 0.8348, 0.9433], ["O", 0.7661, 0.9739, 0.5488], ["Si", 0.4825, 0.5815, 0.7135], ["Si", 0.063, 0.6581, 0.7019], ["O", 0.5408, 0.5723, 0.2296], ["O", 0.9192, 0.8173, 0.2799], ["O", 0.5959, 0.6278, 0.0176], ["O", 0.2243, 0.3085, 0.272], ["O", 0.1405, 0.6798, 0.9609], ["Mg", 0.4915, 0.0587, 0.6674], ["O", 0.5124, 0.5898, 0.4418], ["O", 0.0355, 0.2561, 0.601], ["O", 0.0818, 0.7867, 0.7193], ["O", 0.9832, 0.0061, 0.206], ["Si", 0.4121, 0.0497, 0.9368], ["Si", 0.3578, 0.3179, 0.2977], ["O", 0.1628, 0.5894, 0.7756], ["O", 0.3633, 0.0761, 0.807], ["O", 0.5782, 0.9289, 0.7387], ["O", 0.8021, 0.0549, 0.7403], ["O", 0.3511, 0.5522, 0.677], ["O", 0.7424, 0.9434, 0.9086], ["O", 0.2192, 0.2273, 0.4954], ["Si", 0.9029, 0.6367, 0.0876], ["O", 0.845, 0.4045, 0.3188], ["O", 0.7178, 0.8937, 0.19], ["O", 0.3874, 0.4445, 0.3344], ["O", 0.2664, 0.4966, 0.913], ["O", 0.1918, 0.1474, 0.9029], ["O", 0.1935, 0.0139, 0.1664], ["Si", 0.3223, 0.4502, 0.0232], ["Si", 0.1184, 0.7387, 0.0782], ["O", 0.9366, 0.9806, 0.4178], ["O", 0.6913, 0.4657, 0.4611], ["Si", 0.792, 0.8, 0.2399], ["O", 0.0182, 0.3739, 0.1956], ["O", 0.4446, 0.7433, 0.1268], ["O", 0.8999, 0.4471, 0.8821], ["O", 0.1211, 0.8961, 0.3308], ["Mg", 0.6452, 0.7916, 0.6747], ["Si", 0.8858, 0.4008, 0.1928], ["O", 0.6669, 0.4362, 0.9796], ["Mg", 0.4208, 0.8015, 0.9604], ["O", 0.6244, 0.1308, 0.6261], ["O", 0.134, 0.2407, 0.0819], ["O", 0.869, 0.5183, 0.1326], ["O", 0.3406, 0.6996, 0.8741], ["O", 0.8831, 0.3871, 0.5319], ["O", 0.5602, 0.5048, 0.6316], ["O", 0.781, 0.2642, 0.9233], ["O", 0.2176, 0.2013, 0.7049], ["O", 0.6924, 0.6675, 0.543], ["Si", 0.991, 0.9253, 0.3116], ["Si", 0.2223, 0.5286, 0.6586], ["Si", 0.3209, 0.1432, 0.4612], ["Si", 0.6074, 0.94, 0.8673], ["O", 0.0314, 0.0673, 0.0119], ["O", 0.3981, 0.5456, 0.0756], ["Si", 0.1459, 0.3402, 0.1679], ["Si", 0.905, 0.2779, 0.6049], ["O", 0.0221, 0.6675, 0.1368], ["Si", 0.5016, 0.6187, 0.1113], ["O", 0.5205, 0.5333, 0.8363], ["Si", 0.87, 0.5729, 0.8501], ["O", 0.1964, 0.4026, 0.6332], ["O", 0.9997, 0.2566, 0.9054], ["O", 0.806, 0.7231, 0.1239], ["Si", 0.4633, 0.2577, 0.0655], ["Si", 0.2307, 0.0987, 0.7859], ["O", 0.7895, 0.8273, 0.7327], ["Si", 0.4489, 0.562, 0.3297], ["O", 0.356, 0.9401, 0.9765], ["O", 0.8323, 0.1765, 0.5625], ["O", 0.4037, 0.3514, 0.9893], ["O", 0.0759, 0.8631, 0.0624], ["O", 0.9441, 0.6113, 0.7421], ["O", 0.5974, 0.2525, 0.0543], ["O", 0.7401, 0.7291, 0.3422], ["Si", 0.2379, 0.6245, 0.8893], ["O", 0.9833, 0.9478, 0.6183], ["O", 0.3958, 0.2303, 0.389], ["O", 0.7993, 0.3221, 0.1258], ["Si", 0.746, 0.0894, 0.6213], ["Si", 0.0862, 0.1818, 0.9736], ["Mg", 0.7048, 0.8412, 0.0405], ["O", 0.3313, 0.8762, 0.2706], ["O", 0.2676, 0.057, 0.3712], ["O", 0.8695, 0.5838, 0.4443], ["Si", 0.6128, 0.5552, 0.5214], ["O", 0.1275, 0.6053, 0.5929], ["O", 0.2187, 0.4348, 0.1065], ["O", 0.8741, 0.7902, 0.5107], ["O", 0.5153, 0.705, 0.6948], ["Si", 0.0741, 0.9888, 0.1091]]}, "structure_after_r2scan": {"lattice_angstrom": [[11.633, 0.022, -0.235], [0.022, 12.264, -0.122], [-0.235, -0.122, 12.468]], "sites_fractional": [["O", 0.442, 0.2665, 0.1983], ["O", 0.7286, 0.5823, 0.8408], ["O", 0.5566, 0.0483, 0.921], ["O", 0.3568, 0.6608, 0.2893], ["Si", 0.1671, 0.269, 0.6136], ["O", 0.3965, 0.1473, 0.0206], ["O", 0.3828, 0.0879, 0.5598], ["Si", 0.0562, 0.9109, 0.7235], ["Si", 0.7058, 0.3193, 0.0176], ["Si", 0.7945, 0.6936, 0.4539], ["O", 0.8587, 0.3094, 0.7272], ["Si", 0.8861, 0.9209, 0.5251], ["Si", 0.2394, 0.9694, 0.2888], ["O", 0.1741, 0.9802, 0.7353], ["Si", 0.8369, 0.9391, 0.796], ["O", 0.2371, 0.7557, 0.1317], ["Si", 0.8191, 0.4568, 0.4342], ["Si", 0.6205, 0.5413, 0.9102], ["Si", 0.8829, 0.3138, 0.8544], ["Si", 0.348, 0.7645, 0.211], ["O", 0.9009, 0.6383, 0.9631], ["O", 0.9758, 0.9347, 0.8247], ["O", 0.5907, 0.8365, 0.9438], ["O", 0.7627, 0.9737, 0.5512], ["Si", 0.484, 0.5811, 0.709], ["Si", 0.0561, 0.6533, 0.7065], ["O", 0.5488, 0.5741, 0.2255], ["O", 0.9276, 0.8116, 0.2835], ["O", 0.5874, 0.6254, 0.0103], ["O", 0.2287, 0.2943, 0.2637], ["O", 0.134, 0.698, 0.9503], ["Mg", 0.4881, 0.0587, 0.6763], ["O", 0.4991, 0.5902, 0.4339], ["O", 0.0308, 0.2587, 0.6079], ["O", 0.082, 0.7799, 0.7139], ["O", 0.9771, 0.0036, 0.2131], ["Si", 0.4175, 0.0485, 0.9364], ["Si", 0.3658, 0.3113, 0.2959], ["O", 0.1647, 0.5891, 0.7776], ["O", 0.3704, 0.0773, 0.8089], ["O", 0.5789, 0.9301, 0.7462], ["O", 0.8133, 0.0555, 0.7387], ["O", 0.3481, 0.5568, 0.6695], ["O", 0.7595, 0.9477, 0.9064], ["O", 0.2167, 0.2272, 0.5028], ["Si", 0.9066, 0.6327, 0.0926], ["O", 0.8433, 0.4049, 0.3177], ["O", 0.7242, 0.8926, 0.1916], ["O", 0.3918, 0.4422, 0.3114], ["O", 0.2431, 0.5003, 0.9325], ["O", 0.1787, 0.1217, 0.8976], ["O", 0.194, 0.0128, 0.1708], ["Si", 0.3075, 0.4582, 0.0398], ["Si", 0.1157, 0.7529, 0.0676], ["O", 0.9318, 0.9753, 0.4178], ["O", 0.6818, 0.468, 0.4504], ["Si", 0.7943, 0.7951, 0.2413], ["O", 0.0147, 0.3534, 0.1974], ["O", 0.458, 0.7494, 0.1285], ["O", 0.9025, 0.4433, 0.8827], ["O", 0.1298, 0.904, 0.336], ["Mg", 0.646, 0.794, 0.6787], ["Si", 0.8839, 0.3988, 0.1957], ["O", 0.6607, 0.4372, 0.9778], ["Mg", 0.4307, 0.8002, 0.9615], ["O", 0.622, 0.13, 0.6375], ["O", 0.1474, 0.2533, 0.0616], ["O", 0.8809, 0.5181, 0.1434], ["O", 0.3482, 0.6889, 0.8855], ["O", 0.8738, 0.3851, 0.5292], ["O", 0.5602, 0.5107, 0.6225], ["O", 0.7752, 0.2676, 0.9184], ["O", 0.2165, 0.1966, 0.7106], ["O", 0.6868, 0.669, 0.5338], ["Si", 0.9926, 0.9247, 0.3152], ["Si", 0.2166, 0.5239, 0.6626], ["Si", 0.3254, 0.1508, 0.4636], ["Si", 0.6168, 0.9406, 0.871], ["O", 0.0209, 0.0818, 0.0303], ["O", 0.3889, 0.556, 0.0822], ["Si", 0.1463, 0.3347, 0.1647], ["Si", 0.8955, 0.2815, 0.6056], ["O", 0.0325, 0.6736, 0.1311], ["Si", 0.5044, 0.6218, 0.1108], ["O", 0.5135, 0.5237, 0.8259], ["Si", 0.8673, 0.5675, 0.8564], ["O", 0.2002, 0.3966, 0.6449], ["O", 0.997, 0.2488, 0.8945], ["O", 0.8061, 0.718, 0.1282], ["Si", 0.4568, 0.2546, 0.0709], ["Si", 0.2315, 0.0921, 0.7838], ["O", 0.7981, 0.8309, 0.7328], ["Si", 0.4479, 0.5622, 0.3154], ["O", 0.3619, 0.9385, 0.9686], ["O", 0.8273, 0.1755, 0.564], ["O", 0.3882, 0.3556, 0.0147], ["O", 0.0591, 0.8728, 0.0598], ["O", 0.9375, 0.6109, 0.7534], ["O", 0.5926, 0.2539, 0.0471], ["O", 0.7384, 0.7275, 0.3379], ["Si", 0.234, 0.6259, 0.8957], ["O", 0.9883, 0.9438, 0.614], ["O", 0.3997, 0.2431, 0.4009], ["O", 0.7946, 0.3268, 0.1216], ["Si", 0.7468, 0.0879, 0.6245], ["Si", 0.084, 0.1784, 0.9698], ["Mg", 0.7239, 0.8521, 0.0425], ["O", 0.3436, 0.8804, 0.2733], ["O", 0.2787, 0.0673, 0.3668], ["O", 0.8684, 0.5816, 0.4439], ["Si", 0.6054, 0.5573, 0.5131], ["O", 0.1099, 0.5915, 0.6005], ["O", 0.2084, 0.4446, 0.1256], ["O", 0.8718, 0.7892, 0.5084], ["O", 0.5193, 0.7037, 0.7037], ["Si", 0.0657, 0.9941, 0.1161]]}, "run_times": ["r²SCAN and HSE06 on the channel's crystal in our DFT code (8 atoms): 26 s on 16 vCPUs (Intel Xeon).", "melt, quench and vibrations of the glass with PET-MAD, 6 runs (116 atoms): 1,085 to 1,237 s each on 4 vCPUs (Intel Xeon).", "r²SCAN relaxation of the glass in our DFT code, 6 runs (116 atoms): 180 to 485 s each on 16 vCPUs (AMD EPYC, Intel Xeon).", "levels of the glass in our DFT code, once with HSE06 and twice with dielectric-dependent PBE0, 6 runs (116 atoms): 208 to 313 s each on 16 vCPUs (AMD EPYC).", "melt and quench of the insulator on the channel with PET-MAD, 10 runs (232 atoms): 788 to 1,539 s each on 16 vCPUs (AMD EPYC).", "r²SCAN relaxation of the stack in our DFT code, 10 runs (232 atoms): 114 to 284 s each on 16 vCPUs (AMD EPYC, Intel Xeon)."]}